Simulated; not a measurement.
{"material": "amorphous Mg₀.₅Si₀.₅O₁.₂₉N₀.₁₄ on monolayer WS₂", "family": "amorphous insulators on monolayer channels", "design": {"channel": "WS2", "host": "Si", "guest": "Mg", "share": 0.5, "nitrogen": 0.1}, "what": "one periodic stack of amorphous Mg₀.₅Si₀.₅O₁.₂₉N₀.₁₄ and monolayer WS₂, with two interfaces", "formula": "Mg28W12H8N8O76S24Si28", "method": "A stack is periodic, with one perfect trigonal prismatic sheet of 12 formula units between the two faces of a film of the insulator. The film was melted and quenched alone by the learned potential PET-MAD, with every mass set to 25 u, and four hydrogens on each face, which extra anions balance (two H₂O in an oxide). Restraints kept it within 21 Å, the anions apart, and each hydrogen on an anion near its face. That potential, with D3's dispersion, laid the sheet on the film and set the stack's height. Then r²SCAN+rVV10 relaxed its atoms for up to about eight steps at Γ, and r²SCAN at one other k-point lined up the sheet and the film's middle by the potentials at their atoms. The insulator's edges are medians over 6 cells of the glass alone, which PET-MAD quenched and r²SCAN relaxed. They are from PBE0 with 1/ε∞ of exact exchange, in one snapshot of PET-MAD's zero-point and 300 K vibrations. The sheet is cut from the 2H crystal, as r²SCAN+rVV10 relaxes that. Its edges are the free sheet's in HSE06, each moved as spin–orbit coupling moves r²SCAN's. The code is our DFT code, but for the crystal, the spin–orbit shifts and the glass's ε∞, which are VASP's.", "check_against_measurements": {"summary": "This method failed its check, against 20 barriers for holes by photoemission on MoS₂ and WS₂ of one or more layers. A change of insulator was 1.31 eV off (root mean square), where 0.5 was allowed and predicting no change gives 1.28. The values were 1.0 eV off, and the worst, one each of TiO₂ and ZnO, 2.5 eV. Three changes of channel on silica were 0.95 eV off, against 0.57. Six conduction edges by internal photoemission were from 0.4 eV too low to 1.4 eV too high. These figures are from before hydrogen was tethered to the anions in the melt. The channel's gap, which the barrier for electrons subtracts, is unchecked, as are the density, the permittivity and the bonds.", "properties": {}}, "caveats": ["The barriers rest on the dipoles of the film's faces, which the potential and the assumed amount of hydrogen set, and the standard errors leave that out. The potential feels no long-range field, and nothing keeps a film unpolarised. So a stack's barriers are for the film's middle, between faces whose own can differ by 2 eV. An insulator that is grown on a sheet may meet it quite differently, and its screening of the sheet's gap isn't included.", "A stack has a gap if r²SCAN gives it over 0.3 eV at its one k-point. The others are averaged in, and the mean is unsound if they are the majority.", "By our own rule, a cell is partly crystallised if its cations' strongest Bragg peak is over half a perfect crystal's. Glassy ones have 0.15 to 0.4 of it, and some lie between.", "The hybrid's gaps of these glasses can miss those of real films by about 2 eV either way. Silica's is 9.9 eV against a measured 8.9 (Afanas'ev and Stesmans, 2000).", "The quick quench leaves defects in some films, such as molecules of water, or silicon with under four anions."], "against_photoemission": "This very pair wasn't compared. In the check's SiO₂ on monolayer WS₂, the barrier for holes is 0.97 eV above one group's measured value. In the check's SiO₂ on multilayer WS₂, the insulator's conduction edge over the channel's valence edge is 0.59 eV above one group's measured value, and the barrier for holes is 0.85 eV above one group's measured value. Nitrogen moves the valence edge, and this design may miss by another amount.", "this_stack": {"electron_barrier_ev": 2.497, "hole_barrier_ev": 2.116, "r2scan_gap_at_one_k_point_ev": 2.091}, "mean_of_all_stacks": {"electron_barrier_ev": 1.965, "hole_barrier_ev": 2.645, "percent_with_a_gap": 87.5}, "partly_crystallised": false, "strongest_bragg_peak_of_the_cations": 0.207, "closest_pair_across_without_hydrogen": {"atoms": "S–O", "angstrom": 3.1}, "hydrogens_on_no_anion": 0, "oxygens_with_two_or_more_hydrogens": 0, "silicons_with_under_four_anions": 0, "quench_ps": 14.7, "structure_from_learned_potential": {"lattice_angstrom": [[10.97, 0.0, 0.0], [-5.485, 9.5, 0.0], [0.0, 0.0, 26.606]], "sites_fractional": [["W", 0.1881, 0.6911, 0.0695], ["S", 0.8547, 0.3568, 0.0104], ["S", 0.854, 0.3581, 0.1279], ["W", 0.3549, 0.0247, 0.07], ["S", 0.0222, 0.6917, 0.0105], ["S", 0.0208, 0.6912, 0.1278], ["W", 0.1886, 0.192, 0.07], ["S", 0.8558, 0.8586, 0.0104], ["S", 0.8543, 0.8574, 0.1277], ["W", 0.3549, 0.5248, 0.0701], ["S", 0.0222, 0.1911, 0.0111], ["S", 0.0209, 0.1908, 0.1283], ["W", 0.521, 0.8578, 0.0694], ["S", 0.1881, 0.5238, 0.011], ["S", 0.1874, 0.5245, 0.1284], ["W", 0.5209, 0.3574, 0.0694], ["S", 0.1894, 0.0265, 0.0117], ["S", 0.1873, 0.0245, 0.1284], ["W", 0.6882, 0.6923, 0.0687], ["S", 0.3551, 0.3589, 0.0117], ["S", 0.3556, 0.3583, 0.1287], ["W", 0.8543, 0.0243, 0.0694], ["S", 0.5206, 0.6908, 0.0106], ["S", 0.5227, 0.692, 0.1281], ["W", 0.6877, 0.1909, 0.0694], ["S", 0.3542, 0.8582, 0.0108], ["S", 0.3547, 0.8579, 0.1284], ["W", 0.8555, 0.524, 0.0688], ["S", 0.5205, 0.191, 0.0108], ["S", 0.5216, 0.192, 0.1283], ["W", 0.0216, 0.8581, 0.0693], ["S", 0.6876, 0.5242, 0.0103], ["S", 0.6893, 0.5257, 0.1263], ["W", 0.0208, 0.3575, 0.0696], ["S", 0.6878, 0.0243, 0.0106], ["S", 0.6877, 0.0244, 0.1281], ["Mg", 0.6192, 0.1487, 0.4581], ["Si", 0.2873, 0.1526, 0.7649], ["N", 0.2998, 0.8218, 0.6661], ["O", 0.2447, 0.2289, 0.9128], ["O", 0.0713, 0.8615, 0.5244], ["O", 0.3429, 0.3277, 0.266], ["Mg", 0.1989, 0.0881, 0.499], ["O", 0.5873, 0.6901, 0.4587], ["O", 0.628, 0.2215, 0.5257], ["O", 0.0393, 0.7305, 0.8277], ["Mg", 0.9933, 0.174, 0.5847], ["O", 0.7957, 0.2778, 0.7023], ["O", 0.7189, 0.4725, 0.7074], ["O", 0.4934, 0.1583, 0.4079], ["Si", 0.5975, 0.7544, 0.6751], ["O", 0.8149, 0.6994, 0.8783], ["Si", 0.4693, 0.121, 0.5461], ["Si", 0.0561, 0.4875, 0.5911], ["Mg", 0.4388, 0.6153, 0.7975], ["O", 0.9791, 0.4286, 0.7885], ["N", 0.4221, 0.6449, 0.6823], ["Si", 0.9192, 0.2668, 0.6758], ["Mg", 0.1145, 0.5259, 0.4729], ["Si", 0.6725, 0.5746, 0.7333], ["Si", 0.5593, 0.234, 0.8171], ["O", 0.6381, 0.7754, 0.8265], ["O", 0.6078, 0.821, 0.6214], ["Si", 0.2621, 0.387, 0.4426], ["O", 0.7978, 0.6572, 0.3399], ["Mg", 0.7802, 0.418, 0.5426], ["O", 0.8028, 0.0589, 0.5564], ["O", 0.0796, 0.2285, 0.3023], ["O", 0.8035, 0.277, 0.4355], ["O", 0.3086, 0.2775, 0.4626], ["O", 0.5468, 0.0483, 0.3291], ["O", 0.0222, 0.5907, 0.628], ["Mg", 0.0164, 0.8342, 0.7598], ["O", 0.901, 0.7616, 0.4264], ["Si", 0.8815, 0.3985, 0.394], ["Mg", 0.2726, 0.399, 0.3197], ["O", 0.9404, 0.9053, 0.8289], ["O", 0.5803, 0.0971, 0.8053], ["O", 0.789, 0.8849, 0.369], ["Si", 0.8468, 0.0068, 0.7207], ["Mg", 0.1784, 0.135, 0.2823], ["Si", 0.5046, 0.3665, 0.2703], ["O", 0.1768, 0.9862, 0.4338], ["O", 0.9623, 0.9598, 0.7209], ["O", 0.5489, 0.4195, 0.3295], ["O", 0.1022, 0.1281, 0.6295], ["Si", 0.9854, 0.8042, 0.8662], ["O", 0.0971, 0.3401, 0.4452], ["O", 0.5285, 0.2331, 0.2645], ["O", 0.0345, 0.1075, 0.5209], ["Si", 0.472, 0.6448, 0.5027], ["Mg", 0.7311, 0.638, 0.4637], ["O", 0.6414, 0.4745, 0.4182], ["O", 0.2517, 0.4716, 0.7729], ["Mg", 0.8041, 0.5937, 0.6415], ["O", 0.0839, 0.8997, 0.9109], ["Si", 0.8797, 0.809, 0.371], ["O", 0.4576, 0.2269, 0.7699], ["O", 0.3168, 0.5324, 0.4774], ["O", 0.867, 0.0997, 0.6705], ["O", 0.4622, 0.2355, 0.8642], ["Si", 0.1202, 0.6976, 0.6741], ["O", 0.249, 0.2144, 0.716], ["Si", 0.3897, 0.8502, 0.4809], ["O", 0.2785, 0.1467, 0.3471], ["Mg", 0.0032, 0.1099, 0.822], ["Si", 0.3426, 0.7245, 0.7127], ["Si", 0.2547, 0.1891, 0.6531], ["Si", 0.1111, 0.4653, 0.7522], ["Si", 0.193, 0.9948, 0.3746], ["O", 0.0096, 0.1909, 0.884], ["O", 0.8197, 0.8399, 0.5205], ["Mg", 0.8848, 0.5435, 0.8037], ["Mg", 0.491, 0.3969, 0.5797], ["O", 0.0398, 0.9071, 0.3458], ["Si", 0.3867, 0.995, 0.6507], ["Si", 0.8667, 0.0049, 0.5116], ["Mg", 0.4298, 0.3008, 0.4004], ["O", 0.8074, 0.0219, 0.4584], ["O", 0.9604, 0.3245, 0.6181], ["O", 0.3779, 0.1952, 0.5543], ["Mg", 0.0238, 0.9213, 0.6518], ["O", 0.9389, 0.3089, 0.3588], ["O", 0.9025, 0.7758, 0.6054], ["O", 0.7164, 0.3611, 0.8149], ["O", 0.0264, 0.7646, 0.692], ["Mg", 0.9242, 0.1893, 0.4212], ["O", 0.6848, 0.6684, 0.6803], ["Si", 0.34, 0.2803, 0.8642], ["Mg", 0.7982, 0.2529, 0.7773], ["N", 0.4203, 0.8033, 0.7665], ["N", 0.7959, 0.6705, 0.7767], ["Mg", 0.6884, 0.2329, 0.2997], ["Mg", 0.387, 0.0505, 0.2918], ["Si", 0.9968, 0.3141, 0.3006], ["Mg", 0.3507, 0.4418, 0.7081], ["O", 0.4804, 0.0362, 0.5977], ["Si", 0.6959, 0.5017, 0.3613], ["O", 0.8231, 0.6103, 0.5234], ["O", 0.3773, 0.3465, 0.642], ["O", 0.3955, 0.9946, 0.5054], ["N", 0.461, 0.7874, 0.525], ["O", 0.4916, 0.5644, 0.5515], ["O", 0.9955, 0.5433, 0.4178], ["Mg", 0.6081, 0.944, 0.5717], ["O", 0.0592, 0.3349, 0.7105], ["Mg", 0.6423, 0.2963, 0.6714], ["O", 0.3319, 0.4257, 0.3871], ["O", 0.2951, 0.9259, 0.3588], ["Mg", 0.0753, 0.7827, 0.4569], ["O", 0.2315, 0.2039, 0.8146], ["O", 0.773, 0.405, 0.3515], ["O", 0.6136, 0.5044, 0.2385], ["Si", 0.7701, 0.7512, 0.8255], ["Mg", 0.4076, 0.9802, 0.7586], ["Mg", 0.6178, 0.9241, 0.7897], ["O", 0.5153, 0.5157, 0.7541], ["O", 0.6744, 0.4102, 0.6063], ["O", 0.9837, 0.4663, 0.537], ["O", 0.682, 0.879, 0.7192], ["Mg", 0.6538, 0.8646, 0.4192], ["O", 0.8424, 0.0841, 0.7743], ["O", 0.2262, 0.9867, 0.765], ["Si", 0.4613, 0.0092, 0.3824], ["N", 0.1598, 0.6129, 0.7184], ["O", 0.2225, 0.001, 0.2514], ["O", 0.4972, 0.0922, 0.6928], ["O", 0.227, 0.7381, 0.469], ["N", 0.8642, 0.2794, 0.2633], ["Si", 0.913, 0.7731, 0.5447], ["N", 0.5005, 0.9245, 0.4281], ["O", 0.4176, 0.4559, 0.8574], ["O", 0.1464, 0.4779, 0.2985], ["Mg", 0.4084, 0.6537, 0.5989], ["O", 0.2133, 0.5263, 0.5925], ["O", 0.267, 0.0448, 0.6471], ["H", 0.8731, 0.2766, 0.2256], ["H", 0.1495, 0.9068, 0.2446], ["H", 0.1388, 0.5576, 0.309], ["H", 0.6239, 0.4986, 0.2027], ["H", 0.9448, 0.1815, 0.9099], ["H", 0.4615, 0.5007, 0.8888], ["H", 0.155, 0.8841, 0.9255], ["H", 0.1439, 0.2133, 0.9068]]}, "structure_after_r2scan": {"lattice_angstrom": [[10.97, 0.0, 0.0], [-5.485, 9.5, 0.0], [0.0, 0.0, 26.606]], "sites_fractional": [["W", 0.2552, 0.7435, 0.0741], ["S", 0.9219, 0.4102, 0.0146], ["S", 0.9221, 0.4107, 0.1326], ["W", 0.4222, 0.0775, 0.074], ["S", 0.0892, 0.7437, 0.0151], ["S", 0.0884, 0.7438, 0.133], ["W", 0.2553, 0.2439, 0.0731], ["S", 0.922, 0.911, 0.0151], ["S", 0.9223, 0.9105, 0.1331], ["W", 0.422, 0.5769, 0.0737], ["S", 0.0877, 0.2435, 0.0148], ["S", 0.0894, 0.2441, 0.1328], ["W", 0.5886, 0.9104, 0.074], ["S", 0.2552, 0.5771, 0.0148], ["S", 0.2552, 0.5764, 0.1328], ["W", 0.5885, 0.4108, 0.0736], ["S", 0.2556, 0.0762, 0.0149], ["S", 0.2556, 0.0785, 0.1326], ["W", 0.7555, 0.7443, 0.0739], ["S", 0.4224, 0.4109, 0.0142], ["S", 0.4209, 0.4096, 0.1322], ["W", 0.922, 0.0771, 0.0741], ["S", 0.589, 0.7442, 0.0149], ["S", 0.5884, 0.7432, 0.1329], ["W", 0.7551, 0.244, 0.0738], ["S", 0.4218, 0.9104, 0.0151], ["S", 0.4219, 0.9107, 0.1331], ["W", 0.9224, 0.5772, 0.0736], ["S", 0.5884, 0.2439, 0.0147], ["S", 0.589, 0.2449, 0.1329], ["W", 0.0888, 0.9106, 0.0739], ["S", 0.7559, 0.578, 0.0146], ["S", 0.7559, 0.5772, 0.1322], ["W", 0.0885, 0.4102, 0.0737], ["S", 0.7554, 0.0771, 0.015], ["S", 0.7553, 0.0775, 0.1329], ["Mg", 0.5985, 0.1348, 0.4558], ["Si", 0.2749, 0.1426, 0.7641], ["N", 0.2833, 0.8091, 0.6648], ["O", 0.2344, 0.2093, 0.9132], ["O", 0.0514, 0.8448, 0.5219], ["O", 0.3266, 0.3139, 0.2636], ["Mg", 0.1786, 0.0687, 0.4964], ["O", 0.5679, 0.6768, 0.4571], ["O", 0.6094, 0.208, 0.5238], ["O", 0.0262, 0.7223, 0.8275], ["Mg", 0.9785, 0.1621, 0.5822], ["O", 0.7797, 0.2651, 0.7014], ["O", 0.7074, 0.4617, 0.7073], ["O", 0.4731, 0.1424, 0.4045], ["Si", 0.5832, 0.7416, 0.6739], ["O", 0.8014, 0.6916, 0.8781], ["Si", 0.4512, 0.1073, 0.5449], ["Si", 0.0393, 0.4736, 0.5906], ["Mg", 0.4241, 0.6042, 0.7961], ["O", 0.9647, 0.4166, 0.7876], ["N", 0.4079, 0.6329, 0.6814], ["Si", 0.9026, 0.2527, 0.6749], ["Mg", 0.0976, 0.5122, 0.4723], ["Si", 0.6589, 0.5634, 0.7326], ["Si", 0.5465, 0.2237, 0.8158], ["O", 0.6232, 0.7637, 0.8261], ["O", 0.5929, 0.8099, 0.6205], ["Si", 0.243, 0.3719, 0.4415], ["O", 0.774, 0.6391, 0.3376], ["Mg", 0.7632, 0.4037, 0.5417], ["O", 0.7865, 0.0476, 0.5542], ["O", 0.0614, 0.218, 0.2993], ["O", 0.7839, 0.2604, 0.433], ["O", 0.2881, 0.2605, 0.461], ["O", 0.5268, 0.0268, 0.3272], ["O", 0.0055, 0.5768, 0.6274], ["Mg", 0.0034, 0.8245, 0.7594], ["O", 0.8773, 0.7443, 0.4244], ["Si", 0.8639, 0.3861, 0.3931], ["Mg", 0.256, 0.3882, 0.3174], ["O", 0.9265, 0.896, 0.8277], ["O", 0.5664, 0.0864, 0.8039], ["O", 0.7678, 0.8689, 0.3662], ["Si", 0.8317, 0.9937, 0.72], ["Mg", 0.1597, 0.1225, 0.2806], ["Si", 0.486, 0.3472, 0.2685], ["O", 0.1549, 0.9653, 0.4314], ["O", 0.9492, 0.9493, 0.72], ["O", 0.5287, 0.4006, 0.3277], ["O", 0.0864, 0.1174, 0.6285], ["Si", 0.9716, 0.7957, 0.8662], ["O", 0.0782, 0.3265, 0.4445], ["O", 0.509, 0.2135, 0.2633], ["O", 0.0174, 0.0919, 0.5189], ["Si", 0.4539, 0.6318, 0.5015], ["Mg", 0.709, 0.6218, 0.4627], ["O", 0.6188, 0.4583, 0.417], ["O", 0.2372, 0.4587, 0.7715], ["Mg", 0.7912, 0.5811, 0.6409], ["O", 0.0612, 0.8818, 0.9134], ["Si", 0.8569, 0.7913, 0.3688], ["O", 0.4453, 0.219, 0.7688], ["O", 0.299, 0.517, 0.4766], ["O", 0.849, 0.0855, 0.6697], ["O", 0.4488, 0.2225, 0.8631], ["Si", 0.1047, 0.6847, 0.6734], ["O", 0.2343, 0.2021, 0.7151], ["Si", 0.3702, 0.836, 0.4796], ["O", 0.2513, 0.1318, 0.3467], ["Mg", 0.9894, 0.1013, 0.8212], ["Si", 0.3278, 0.7122, 0.7114], ["Si", 0.2391, 0.1773, 0.652], ["Si", 0.0961, 0.4524, 0.7511], ["Si", 0.1704, 0.9771, 0.3722], ["O", 0.0015, 0.1836, 0.8835], ["O", 0.8003, 0.8259, 0.5199], ["Mg", 0.8722, 0.5338, 0.8023], ["Mg", 0.4762, 0.3854, 0.5785], ["O", 0.0174, 0.8859, 0.3435], ["Si", 0.3703, 0.9823, 0.6495], ["Si", 0.8493, 0.991, 0.5098], ["Mg", 0.4057, 0.2823, 0.3979], ["O", 0.7912, 0.0068, 0.4561], ["O", 0.9428, 0.3104, 0.6171], ["O", 0.3613, 0.1826, 0.5538], ["Mg", 0.009, 0.9084, 0.6508], ["O", 0.9269, 0.3029, 0.3573], ["O", 0.8873, 0.7625, 0.6042], ["O", 0.7036, 0.351, 0.8145], ["O", 0.0103, 0.7512, 0.6915], ["Mg", 0.9073, 0.1758, 0.419], ["O", 0.6694, 0.6544, 0.679], ["Si", 0.3272, 0.2682, 0.8637], ["Mg", 0.7835, 0.2421, 0.7762], ["N", 0.406, 0.7912, 0.7653], ["N", 0.7818, 0.6602, 0.7761], ["Mg", 0.668, 0.2136, 0.3003], ["Mg", 0.3673, 0.0263, 0.2879], ["Si", 0.9802, 0.3053, 0.2986], ["Mg", 0.3372, 0.4301, 0.7073], ["O", 0.4636, 0.0233, 0.5963], ["Si", 0.6744, 0.4843, 0.3603], ["O", 0.8035, 0.5955, 0.5222], ["O", 0.3632, 0.3345, 0.6413], ["O", 0.3757, 0.9811, 0.5041], ["N", 0.4429, 0.7743, 0.5236], ["O", 0.4754, 0.5522, 0.5503], ["O", 0.9733, 0.5308, 0.4184], ["Mg", 0.592, 0.9303, 0.57], ["O", 0.0426, 0.3208, 0.7096], ["Mg", 0.6263, 0.2846, 0.6709], ["O", 0.3105, 0.41, 0.3855], ["O", 0.2751, 0.9118, 0.3553], ["Mg", 0.0517, 0.761, 0.4545], ["O", 0.219, 0.1927, 0.8141], ["O", 0.7537, 0.39, 0.3507], ["O", 0.5884, 0.4787, 0.2321], ["Si", 0.7561, 0.7409, 0.8248], ["Mg", 0.3925, 0.9671, 0.7576], ["Mg", 0.6034, 0.912, 0.789], ["O", 0.5015, 0.5042, 0.7534], ["O", 0.6591, 0.3971, 0.6058], ["O", 0.967, 0.4534, 0.5365], ["O", 0.6681, 0.8644, 0.7186], ["Mg", 0.6347, 0.8508, 0.4175], ["O", 0.8274, 0.0721, 0.7734], ["O", 0.2134, 0.9766, 0.7646], ["Si", 0.4401, 0.9918, 0.3802], ["N", 0.1453, 0.6, 0.7173], ["O", 0.1974, 0.9811, 0.2506], ["O", 0.4806, 0.0795, 0.6918], ["O", 0.2079, 0.7231, 0.4679], ["N", 0.8452, 0.2724, 0.2625], ["Si", 0.8941, 0.7587, 0.5434], ["N", 0.4792, 0.9091, 0.4266], ["O", 0.3999, 0.4424, 0.8578], ["O", 0.1313, 0.4676, 0.2949], ["Mg", 0.3916, 0.6409, 0.598], ["O", 0.1963, 0.5112, 0.592], ["O", 0.2508, 0.0326, 0.6461], ["H", 0.8511, 0.2597, 0.2252], ["H", 0.1195, 0.8864, 0.251], ["H", 0.1253, 0.5505, 0.3016], ["H", 0.6831, 0.4978, 0.2276], ["H", 0.9404, 0.1978, 0.9052], ["H", 0.446, 0.4898, 0.8887], ["H", 0.1538, 0.9529, 0.9237], ["H", 0.1367, 0.1995, 0.9088]]}, "definitions": "The barrier for holes is the channel's valence edge less the insulator's, and that for electrons is the insulator's conduction edge less the channel's. By our own rule, the glass's valence edge passes over one filled level for every 20 anions, which in oxides usually puts it 0.2 to 0.7 eV under the highest, and with nitrogen can put it further. Its conduction edge passes over up to as many empty levels that are spread over fewer than ten atoms.", "run_times": ["r²SCAN and HSE06 on the channel in our DFT code, 2 runs (3 to 12 atoms): 22 to 28 s each on 16 vCPUs (AMD EPYC, Intel Xeon).", "melt, quench and vibrations of the glass with PET-MAD, 6 runs (126 atoms): 2,773 to 2,915 s each on 4 vCPUs (AMD EPYC).", "r²SCAN relaxation of the glass in our DFT code, 6 runs (126 atoms): 111 to 414 s each on 16 vCPUs (AMD EPYC).", "levels of the glass in our DFT code, once with HSE06 and twice with dielectric-dependent PBE0, 6 runs (126 atoms): 285 to 457 s each on 16 vCPUs (AMD EPYC).", "melt and quench of the film with PET-MAD, 16 runs (148 atoms): 2,473 to 2,885 s each on 4 vCPUs (AMD EPYC).", "relaxation of the sheet on the film with PET-MAD and D3, 16 runs (184 atoms): 605 to 832 s each on 4 vCPUs (AMD EPYC).", "r²SCAN+rVV10 relaxation of the stack in our DFT code, 16 runs (184 atoms): 73 to 186 s each on 16 vCPUs (AMD EPYC, Intel Xeon)."]}